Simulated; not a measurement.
{"formula": "CrPdAu2", "space_group": "Fm-3m", "property": "magnetocrystalline anisotropy and orbital moments", "method": {"name": "r²SCAN with spin–orbit coupling, in the projected form, by second variation, summed by tetrahedra", "program": "dft", "known_error": "On 20 ferromagnetic metals in our tests, given their measured structures and orders, it had the measured easy direction for 16 and the anisotropy constant within a factor of two for 10, but another order can reverse its sign. r²SCAN has no unique form for spins that can tilt. On 60 random magnets with small cells, in the DFT code but with smearing, older PAW data and coarser k-meshes, the spin–orbit part in its multicollinear form, which we trust less, differed from the projected form's by a median of 21%, and had the other sign for 6. In the projected form, second variation came within 10% of self-consistent runs for 56 of the 58 of those that had both."}, "notes": ["With so heavy an element, second variation can be a third off a self-consistent result.", "The anisotropy is for 0 K, and includes the dipolar energy. We haven't tested the orbital moments against measurements.", "The remaining notes are on the crystal's structure and ground state.", "r²SCAN puts the magnetic metals Cr, Fe and Co too low in energy beside many of their compounds, so one that has been made can seem unstable, most of all where that element is among its competing phases.", "r²SCAN can give a metal moments that are too large, or that the real one lacks, and can choose the wrong order."], "structure": {"cell": {"a": 6.419}, "sites": [["Cr", "4a", 0, 0, 0], ["Pd", "4b", 0.5, 0.5, 0.5], ["Au", "8c", 0.25, 0.25, 0.25]], "relaxed_in": "r²SCAN", "starting_structure": "a calculated one from the Open Quantum Materials Database"}, "values": {"anisotropy_constant_MJ_per_m3": 3.72, "anisotropy_energy_meV_per_magnetic_atom": 1.5, "easy_axis": "c", "direction_is_clear_of_the_k_point_error": true, "orbital_moments_μB": {"spins along c": {"Cr": -0.022, "Pd": 0.011}, "spins along a": {"Cr": -0.01, "Pd": 0.015}}}, "ground_state": {"method": "r²SCAN", "program": "dft", "energy_above_hull_meV_per_atom": 34, "magnetic_order": "antiferromagnetic"}, "notes_on_the_results": {"notes": ["In the calculated order, spins are opposed in 2/3 of the Cr–Cr pairs at 4.54 Å and in none at 6.42 Å. The real crystal's pattern can be another.", "Spin–orbit coupling is added to the collinear state by second variation. In r²SCAN the spin moments within atomic spheres are Cr ±3.73, Pd ±0.14 μB.", "The easy axis is c. Spins at right angles to it, along a, cost 1.53 meV per magnetic atom more, so K = 3.72 MJ/m³, to within about 0.10 from the k-points and how they are summed. The order has less symmetry than the crystal, and this is for the domain whose spins are reversed by the shortest step along [011] and kept by that along [110].", "In meV per magnetic atom, the energy along a less that along c is made of +1.49 from spin–orbit coupling in second variation with smearing, +0.09 from removing the smearing and −0.05 from the dipolar fields between the atoms (without a sample's shape). Half the change in each element's spin–orbit energy is Cr +0.08, Pd +0.20, Au +1.01. That splits what two elements cause together equally between them, and would add up to the first part if second order were exact.", "Orbital moments are means over a site's atoms, projected on orthogonalised (Löwdin) atomic orbitals, in second variation, and positive where parallel to the atom's spin.", "The dipolar part is summed over the spin density of the run without spin–orbit coupling. It leaves out each atom's field on itself, taking an atom to be all the points that lie nearest to it. With touching spheres as the atoms, it would be −0.04 meV per magnetic atom, in place of −0.05.", "In its projected form, r²SCAN sees the spin density only along the direction that is being tested, so a tilt of the spins away from that direction has no exchange field.", "The finest k-mesh has 6,912 points. The directions' energies are summed on it by tetrahedra, which have no smearing but converge more slowly with the k-mesh. The density, the spin and orbital moments and the elements' shares have a Gaussian smearing of 0.1 eV. The PAW data and the cutoff, of 528 eV, are the defaults of the DFT code."]}, "run_times": {"this_property": ["r²SCAN single point (8 atoms, 256 k-points, spin-polarised): 34 s on 4 vCPUs (Intel Xeon).", "NumPy and SciPy, dipolar sum over the spin density: 8 s on 4 vCPUs (Intel Xeon).", "r²SCAN single point with force-theorem magnetic anisotropy, continued from the converged state, 2 runs (8 atoms, 256 k-points, spin-polarised): 5.0 min (2,048-point k-mesh for the non-self-consistent bands) and 9.2 min (6,912-point k-mesh for the non-self-consistent bands) on 4 vCPUs (Intel Xeon).", "Together these used 60 vCPU-minutes."]}}